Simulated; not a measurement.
{"series": "Core levels after adsorption of GaCl3 on the metals, nitrides and oxides that meet in selective deposition", "what_changes": "the surface", "about": "These values are gathered from the members' own records, and the series may have further members that aren't given here. A pair of members is compared in the methods that have both. The methods disagree on it if two put it in opposite orders, each by more than any stated margin, and it's otherwise too close to tell if one is within that margin. Signs are counted likewise. A percentage is null where the mean size is within the margin. Agreement between methods doesn't show that they're right.", "quantities": [{"quantity": "Ga 2p3/2 binding energy from the Fermi level, in eV", "methods_and_checks": ["Plane-wave PAW DFT in VASP 6.6.1, as the difference of total energies with and without a core hole, corrected on a surface for the hole's periodic images. Each functional takes the same structure, which r²SCAN+rVV10 in our DFT code relaxed, mostly from a learned potential's proposal. Each element's binding energies are tied to one measured line, so the functionals' agreement on their size shows little, and it's their changes between members that test them. The runs have a frozen core, and on our test molecules r²SCAN's 2p shifts of Al, Si, P and S were on average 6 to 7% larger than all-electron PySCF's, by up to 0.6 eV, and some metals' were off by as large a share or more. A small shift whose initial- and final-state parts nearly cancel can be off by a larger one. A member with unlike atoms of an element gives the sort that its note names. Unless the quantity names an element, that atom can be of another element from one member to the next, as the one that binds comes first. Outside metals each face has its own zero, its vacuum level, so a change of binding energy between faces includes that of their potentials, and spectra wouldn't show it as it stands. Members can differ in their site and coverage, and their own records have the known errors."], "members": [{"member": "bare Ru(0001)", "note": "2p3/2 of Ga in GaCl3, bonded to 3 Cl, and to 3 Ru of the surface; its sort is unchecked against measurements", "r²SCAN": 1117.42, "RPBE": 1117.28, "PBEsol": 1117.23}, {"member": "Ru(0001), with a quarter layer of O in hcp hollows (2×2)", "note": "2p3/2 of Ga in GaCl3, bonded to 3 Cl, and to O of the surface; its sort is unchecked against measurements", "r²SCAN": 1117.92, "RPBE": 1117.76, "PBEsol": 1117.66}, {"member": "bare TiN(100)", "note": "2p3/2 of Ga in GaCl3, bonded to Cl, and to Ti of the surface; its own record has a doubt; its sort is unchecked against measurements", "r²SCAN": 1117.35, "RPBE": 1117.21, "PBEsol": 1117.18}], "agreement": {"margin": 0.1, "all methods": {"on_each_member's_sign": {"agree": 3, "disagree": 0}, "on_each_pair's_order": {"agree": 2, "disagree": 0, "too_close_to_tell": 1}}, "RPBE against r²SCAN": {"on_each_member's_sign": {"agree": 3, "disagree": 0}, "on_each_pair's_order": {"agree": 2, "disagree": 0, "too_close_to_tell": 1}, "mean_difference": -0.147, "mean_absolute_difference_as_percent_of_the_mean_size": 0.0, "mean_absolute_difference_in_changes_between_members_as_percent_of_their_mean_size": 3.5}, "PBEsol against r²SCAN": {"on_each_member's_sign": {"agree": 3, "disagree": 0}, "on_each_pair's_order": {"agree": 2, "disagree": 0, "too_close_to_tell": 1}, "mean_difference": -0.207, "mean_absolute_difference_as_percent_of_the_mean_size": 0.0, "mean_absolute_difference_in_changes_between_members_as_percent_of_their_mean_size": 15.8}}}, {"quantity": "Cl 2p3/2 binding energy from the Fermi level, in eV", "methods_and_checks": ["Plane-wave PAW DFT in VASP 6.6.1, as the difference of total energies with and without a core hole, corrected on a surface for the hole's periodic images. Each functional takes the same structure, which r²SCAN+rVV10 in our DFT code relaxed, mostly from a learned potential's proposal. Each element's binding energies are tied to one measured line, so the functionals' agreement on their size shows little, and it's their changes between members that test them. The runs have a frozen core, and on our test molecules r²SCAN's 2p shifts of Al, Si, P and S were on average 6 to 7% larger than all-electron PySCF's, by up to 0.6 eV, and some metals' were off by as large a share or more. A small shift whose initial- and final-state parts nearly cancel can be off by a larger one. A member with unlike atoms of an element gives the sort that its note names. Unless the quantity names an element, that atom can be of another element from one member to the next, as the one that binds comes first. Outside metals each face has its own zero, its vacuum level, so a change of binding energy between faces includes that of their potentials, and spectra wouldn't show it as it stands. Members can differ in their site and coverage, and their own records have the known errors."], "members": [{"member": "bare Ru(0001)", "note": "2p3/2 of Cl in GaCl3, bonded to Ga, and to Ru of the surface; its sort is unchecked against measurements", "r²SCAN": 198.64, "RPBE": 198.62, "PBEsol": 198.62}, {"member": "Ru(0001), with a quarter layer of O in hcp hollows (2×2)", "note": "2p3/2 of Cl in GaCl3, bonded to Ga, and to Ru of the surface; its sort is unchecked against measurements", "r²SCAN": 198.78, "RPBE": 198.81, "PBEsol": 198.8}, {"member": "bare TiN(100)", "note": "2p3/2 of Cl in GaCl3, bonded to Ti of the surface; its own record has a doubt; its sort is unchecked against measurements", "r²SCAN": 198.17, "RPBE": 198.15, "PBEsol": 198.15}], "agreement": {"margin": 0.1, "all methods": {"on_each_member's_sign": {"agree": 3, "disagree": 0}, "on_each_pair's_order": {"agree": 3, "disagree": 0}}, "RPBE against r²SCAN": {"on_each_member's_sign": {"agree": 3, "disagree": 0}, "on_each_pair's_order": {"agree": 3, "disagree": 0}, "mean_difference": -0.00333, "mean_absolute_difference_as_percent_of_the_mean_size": 0.0, "mean_absolute_difference_in_changes_between_members_as_percent_of_their_mean_size": 8.2}, "PBEsol against r²SCAN": {"on_each_member's_sign": {"agree": 3, "disagree": 0}, "on_each_pair's_order": {"agree": 3, "disagree": 0}, "mean_difference": -0.00667, "mean_absolute_difference_as_percent_of_the_mean_size": 0.0, "mean_absolute_difference_in_changes_between_members_as_percent_of_their_mean_size": 6.6}}}, {"quantity": "shift from the substrate's own line, of a surface atom that the species has changed, in eV", "methods_and_checks": ["Plane-wave PAW DFT in VASP 6.6.1, as the difference of total energies with and without a core hole, corrected on a surface for the hole's periodic images. Each functional takes the same structure, which r²SCAN+rVV10 in our DFT code relaxed, mostly from a learned potential's proposal. Each element's binding energies are tied to one measured line, so the functionals' agreement on their size shows little, and it's their changes between members that test them. The runs have a frozen core, and on our test molecules r²SCAN's 2p shifts of Al, Si, P and S were on average 6 to 7% larger than all-electron PySCF's, by up to 0.6 eV, and some metals' were off by as large a share or more. A small shift whose initial- and final-state parts nearly cancel can be off by a larger one. A member with unlike atoms of an element gives the sort that its note names. Unless the quantity names an element, that atom can be of another element from one member to the next, as the one that binds comes first. Outside metals each face has its own zero, its vacuum level, so a change of binding energy between faces includes that of their potentials, and spectra wouldn't show it as it stands. Members can differ in their site and coverage, and their own records have the known errors."], "members": [{"member": "bare Ru(0001)", "note": "3d5/2 of surface Ru bonded to 9 Ru, and to Ga and Cl of the species; its sort is unchecked against measurements", "r²SCAN": -0.33, "RPBE": -0.32, "PBEsol": -0.3}, {"member": "Ru(0001), with a quarter layer of O in hcp hollows (2×2)", "note": "3d5/2 of surface Ru bonded to 9 Ru, and to Cl of the species; its sort is unchecked against measurements", "r²SCAN": -0.34, "RPBE": -0.31, "PBEsol": -0.28}, {"member": "bare TiN(100)", "note": "2p3/2 of surface Ti bonded to 5 N, and to Cl of the species; its own record has a doubt; its sort is unchecked against measurements", "r²SCAN": 0.29, "RPBE": 0.24, "PBEsol": 0.23}, {"member": "β-Si₃N₄(0001) with 6.0 NH₂ and 6.0 NH per nm²", "note": "1s of surface N bonded to 2 H and Si, and to Ga of the species; its sort is unchecked against measurements", "r²SCAN": 2.63, "HSE06": 2.68, "PBEsol": 2.46}, {"member": "hydroxylated α-Al₂O₃(0001), with 15.3 bridging OH per nm²", "note": "1s of surface O bonded to H and 2 Al, and to Ga of the species; its own record has a doubt; its sort is unchecked against measurements", "r²SCAN": 2.46, "HSE06": 2.48, "PBEsol": 2.31}, {"member": "hydroxylated monoclinic HfO₂(-111), with 2.3 terminal OH and 2.3 bridging OH per nm²", "note": "4f7/2 of surface Hf bonded to 6 O, and to Cl of the species; its sort is unchecked against measurements", "r²SCAN": 0.09, "HSE06": 0.11, "PBEsol": 0.07}, {"member": "amorphous SiO₂ with 4.1 OH per nm²", "note": "1s of surface O bonded to H and Si, and to Ga of the species; its sort is unchecked against measurements", "r²SCAN": 0.81, "HSE06": 0.85, "PBEsol": 0.78}, {"member": "α-cristobalite SiO₂(101) with 4.9 single silanols per nm²", "note": "1s of surface O bonded to H and Si, and to Ga of the species; its sort is unchecked against measurements", "r²SCAN": 1.69, "HSE06": 1.71, "PBEsol": 1.6}, {"member": "α-cristobalite SiO₂(101) with 2.4 OSiMe₃ and 2.4 OH per nm²", "note": "1s of surface O bonded to H and Si, and to Ga of the species; its sort is unchecked against measurements", "r²SCAN": 2.0, "HSE06": 2.01, "PBEsol": 1.88}], "agreement": {"margin": 0.1, "all methods": {"on_each_member's_sign": {"agree": 8, "disagree": 0, "too_close_to_tell": 1}, "on_each_pair's_order": {"agree": 35, "disagree": 0, "too_close_to_tell": 1}}, "PBEsol against r²SCAN": {"on_each_member's_sign": {"agree": 8, "disagree": 0, "too_close_to_tell": 1}, "on_each_pair's_order": {"agree": 35, "disagree": 0, "too_close_to_tell": 1}, "mean_difference": -0.0611, "mean_absolute_difference_as_percent_of_the_mean_size": 6.9, "mean_absolute_difference_in_changes_between_members_as_percent_of_their_mean_size": 6.8}, "HSE06 against r²SCAN": {"on_each_member's_sign": {"agree": 5, "disagree": 0, "too_close_to_tell": 1}, "on_each_pair's_order": {"agree": 15, "disagree": 0}, "mean_difference": 0.0267, "mean_absolute_difference_as_percent_of_the_mean_size": 1.7, "mean_absolute_difference_in_changes_between_members_as_percent_of_their_mean_size": 1.4}, "RPBE against r²SCAN": {"on_each_member's_sign": {"agree": 3, "disagree": 0}, "on_each_pair's_order": {"agree": 2, "disagree": 0, "too_close_to_tell": 1}, "mean_difference": -0.00333, "mean_absolute_difference_as_percent_of_the_mean_size": 9.4, "mean_absolute_difference_in_changes_between_members_as_percent_of_their_mean_size": 12.7}}}, {"quantity": "Ga 2p3/2 binding energy from the clean face's vacuum level, in eV", "methods_and_checks": ["Plane-wave PAW DFT in VASP 6.6.1, as the difference of total energies with and without a core hole, corrected on a surface for the hole's periodic images. Each functional takes the same structure, which r²SCAN+rVV10 in our DFT code relaxed, mostly from a learned potential's proposal. Each element's binding energies are tied to one measured line, so the functionals' agreement on their size shows little, and it's their changes between members that test them. The runs have a frozen core, and on our test molecules r²SCAN's 2p shifts of Al, Si, P and S were on average 6 to 7% larger than all-electron PySCF's, by up to 0.6 eV, and some metals' were off by as large a share or more. A small shift whose initial- and final-state parts nearly cancel can be off by a larger one. A member with unlike atoms of an element gives the sort that its note names. Unless the quantity names an element, that atom can be of another element from one member to the next, as the one that binds comes first. Outside metals each face has its own zero, its vacuum level, so a change of binding energy between faces includes that of their potentials, and spectra wouldn't show it as it stands. Members can differ in their site and coverage, and their own records have the known errors."], "members": [{"member": "Si(100)-(2×1), with one H on each dimer atom", "note": "2p3/2 of Ga in GaCl3, bonded to H and 3 Cl; its sort is unchecked against measurements", "r²SCAN": 1123.29, "HSE06": 1123.4, "PBEsol": 1123.0}, {"member": "β-Si₃N₄(0001) with 6.0 NH₂ and 6.0 NH per nm²", "note": "2p3/2 of Ga in GaCl3, bonded to 3 Cl, and to N of the surface; its sort is unchecked against measurements", "r²SCAN": 1122.46, "HSE06": 1122.52, "PBEsol": 1122.22}, {"member": "hydroxylated α-Al₂O₃(0001), with 15.3 bridging OH per nm²", "note": "2p3/2 of Ga in GaCl3, bonded to 3 Cl, and to O of the surface; its own record has a doubt; its sort is unchecked against measurements", "r²SCAN": 1123.21, "HSE06": 1123.27, "PBEsol": 1122.98}, {"member": "hydroxylated monoclinic HfO₂(-111), with 2.3 terminal OH and 2.3 bridging OH per nm²", "note": "2p3/2 of Ga in GaCl3, bonded to 3 Cl, and to O of the surface; its sort is unchecked against measurements", "r²SCAN": 1123.6, "HSE06": 1123.7, "PBEsol": 1123.33}, {"member": "amorphous SiO₂ with 4.1 OH per nm²", "note": "2p3/2 of Ga in GaCl3, bonded to 3 Cl, and to O of the surface; its sort is unchecked against measurements", "r²SCAN": 1124.38, "HSE06": 1124.47, "PBEsol": 1124.12}, {"member": "α-cristobalite SiO₂(101) with 4.9 single silanols per nm²", "note": "2p3/2 of Ga in GaCl3, bonded to 3 Cl, and to O of the surface; its sort is unchecked against measurements", "r²SCAN": 1124.6, "HSE06": 1124.68, "PBEsol": 1124.34}, {"member": "α-cristobalite SiO₂(101) with 2.4 OSiMe₃ and 2.4 OH per nm²", "note": "2p3/2 of Ga in GaCl3, bonded to 3 Cl, and to O of the surface; its sort is unchecked against measurements", "r²SCAN": 1123.91, "HSE06": 1123.98, "PBEsol": 1123.62}], "agreement": {"margin": 0.1, "all methods": {"on_each_member's_sign": {"agree": 7, "disagree": 0}, "on_each_pair's_order": {"agree": 20, "disagree": 0, "too_close_to_tell": 1}}, "HSE06 against r²SCAN": {"on_each_member's_sign": {"agree": 7, "disagree": 0}, "on_each_pair's_order": {"agree": 20, "disagree": 0, "too_close_to_tell": 1}, "mean_difference": 0.0814, "mean_absolute_difference_as_percent_of_the_mean_size": 0.0, "mean_absolute_difference_in_changes_between_members_as_percent_of_their_mean_size": 2.7}, "PBEsol against r²SCAN": {"on_each_member's_sign": {"agree": 7, "disagree": 0}, "on_each_pair's_order": {"agree": 20, "disagree": 0, "too_close_to_tell": 1}, "mean_difference": -0.263, "mean_absolute_difference_as_percent_of_the_mean_size": 0.0, "mean_absolute_difference_in_changes_between_members_as_percent_of_their_mean_size": 3.1}}}, {"quantity": "Cl 2p3/2 binding energy from the clean face's vacuum level, in eV", "methods_and_checks": ["Plane-wave PAW DFT in VASP 6.6.1, as the difference of total energies with and without a core hole, corrected on a surface for the hole's periodic images. Each functional takes the same structure, which r²SCAN+rVV10 in our DFT code relaxed, mostly from a learned potential's proposal. Each element's binding energies are tied to one measured line, so the functionals' agreement on their size shows little, and it's their changes between members that test them. The runs have a frozen core, and on our test molecules r²SCAN's 2p shifts of Al, Si, P and S were on average 6 to 7% larger than all-electron PySCF's, by up to 0.6 eV, and some metals' were off by as large a share or more. A small shift whose initial- and final-state parts nearly cancel can be off by a larger one. A member with unlike atoms of an element gives the sort that its note names. Unless the quantity names an element, that atom can be of another element from one member to the next, as the one that binds comes first. Outside metals each face has its own zero, its vacuum level, so a change of binding energy between faces includes that of their potentials, and spectra wouldn't show it as it stands. Members can differ in their site and coverage, and their own records have the known errors."], "members": [{"member": "Si(100)-(2×1), with one H on each dimer atom", "note": "2p3/2 of Cl in GaCl3, bonded to Ga; its sort is unchecked against measurements", "r²SCAN": 203.8, "HSE06": 203.79, "PBEsol": 203.78}, {"member": "β-Si₃N₄(0001) with 6.0 NH₂ and 6.0 NH per nm²", "note": "2p3/2 of Cl in GaCl3, bonded to Ga; its sort is unchecked against measurements", "r²SCAN": 203.07, "HSE06": 203.04, "PBEsol": 203.07}, {"member": "hydroxylated α-Al₂O₃(0001), with 15.3 bridging OH per nm²", "note": "2p3/2 of Cl in GaCl3, bonded to Ga; its own record has a doubt; its sort is unchecked against measurements", "r²SCAN": 203.74, "HSE06": 203.71, "PBEsol": 203.76}, {"member": "hydroxylated monoclinic HfO₂(-111), with 2.3 terminal OH and 2.3 bridging OH per nm²", "note": "2p3/2 of Cl in GaCl3, bonded to Ga, and to Hf of the surface; its sort is unchecked against measurements", "r²SCAN": 204.32, "HSE06": 204.33, "PBEsol": 204.28}, {"member": "amorphous SiO₂ with 4.1 OH per nm²", "note": "2p3/2 of Cl in GaCl3, bonded to Ga; its sort is unchecked against measurements", "r²SCAN": 204.68, "HSE06": 204.68, "PBEsol": 204.67}, {"member": "α-cristobalite SiO₂(101) with 4.9 single silanols per nm²", "note": "2p3/2 of Cl in GaCl3, bonded to Ga; its sort is unchecked against measurements", "r²SCAN": 205.05, "HSE06": 205.05, "PBEsol": 205.06}, {"member": "α-cristobalite SiO₂(101) with 2.4 OSiMe₃ and 2.4 OH per nm²", "note": "2p3/2 of Cl in GaCl3, bonded to Ga; its sort is unchecked against measurements", "r²SCAN": 204.24, "HSE06": 204.22, "PBEsol": 204.22}], "agreement": {"margin": 0.1, "all methods": {"on_each_member's_sign": {"agree": 7, "disagree": 0}, "on_each_pair's_order": {"agree": 19, "disagree": 0, "too_close_to_tell": 2}}, "HSE06 against r²SCAN": {"on_each_member's_sign": {"agree": 7, "disagree": 0}, "on_each_pair's_order": {"agree": 19, "disagree": 0, "too_close_to_tell": 2}, "mean_difference": -0.0114, "mean_absolute_difference_as_percent_of_the_mean_size": 0.0, "mean_absolute_difference_in_changes_between_members_as_percent_of_their_mean_size": 2.4}, "PBEsol against r²SCAN": {"on_each_member's_sign": {"agree": 7, "disagree": 0}, "on_each_pair's_order": {"agree": 19, "disagree": 0, "too_close_to_tell": 2}, "mean_difference": -0.00857, "mean_absolute_difference_as_percent_of_the_mean_size": 0.0, "mean_absolute_difference_in_changes_between_members_as_percent_of_their_mean_size": 3.1}}}]}